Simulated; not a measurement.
{"formula": "Sr3Pd4Ge2", "space_group": "C2/m", "property": "relaxed structure and formation energy", "method": {"name": "r²SCAN", "program": "dft", "known_error": "On alloys and other crystals with few anions or none in our tests, it missed measured formation enthalpies by 0.05 eV per atom and volumes by 1.5% on average. Its competing phases and elements may have used any of our builds. Put on one zero, their energies agreed within 0.13 meV per atom in nine of ten, but about one magnetic run in fifty ended in another state."}, "notes": ["A learned potential took the relaxation's first steps, and DFT finished it. No distortion of lower symmetry was looked for, except any that an order of spins or orbitals brings, so the crystal may be unstable against one.", "The hull is built from a list of measured and predicted phases of these elements, in the same method. Most of those were relaxed by a learned potential and then loosely by DFT, which in a few left the potential's cell as it was.", "In our tests the cohesive energies of 22 transition metals missed by 0.4 eV per atom on average, and a compound carries its elements' errors in proportion.", "The states at the Fermi level are averaged over about 0.1 eV.", "A label such as Sr1 counts that element's sites, in the structure's order.", "The formation energy is relative to fcc Sr (ferromagnetic in r²SCAN, unlike the real metal; the moments lower that metal by about 8 meV per Sr atom), fcc Pd (ferromagnetic in r²SCAN, unlike the real metal; the moments lower that metal by about 10 meV per Pd atom) and diamond Ge.", "Our list of phases has no other structure of this formula, so none was compared."], "structure": {"cell": {"a": 11.546, "b": 4.377, "c": 9.053, "beta": 111.33}, "sites": [["Sr", "2a", 0, 0, 0], ["Sr", "4i", 0.3757, 0, 0.3051], ["Pd", "4i", 0.1642, 0, 0.4352], ["Pd", "4i", 0.2797, 0, 0.9282], ["Ge", "4i", 0.3468, 0, 0.697]], "relaxed_in": "r²SCAN", "before_relaxation": {"source": "a calculated one from the Alexandria database", "space_group": "C2/m", "cell": {"a": 11.583, "b": 4.366, "c": 9.246, "beta": 111.77}, "sites": [["Sr", "2a", 0, 0, 0], ["Sr", "4i", 0.3767, 0, 0.3042], ["Pd", "4i", 0.1607, 0, 0.4353], ["Pd", "4i", 0.2802, 0, 0.9278], ["Ge", "4i", 0.3456, 0, 0.6988]]}}, "values": {"formation_energy_eV_per_atom": -0.711, "energy_above_hull_meV_per_atom": 41, "cohesive_energy_eV_per_atom": 3.99, "band_gap_eV": 0.0, "states_at_fermi_level_per_eV_per_atom": 0.49, "unenhanced_sommerfeld_coefficient_mJ_per_K2_per_mol_of_atoms": 1.16, "density_g_per_cm3": 6.5, "volume_Å3_per_atom": 23.68, "magnetic_order": "none", "dimensions_of_bonding": 3, "is_polar": false, "nearest_neighbours_Å": {"Pd–Ge": 2.48, "Sr–Pd": 3.07}, "neighbours": {"Sr1": "8 Pd (4 at 3.24, 2 at 3.52 and 2 at 3.70 Å) and 4 Ge at 3.45 Å", "Sr2": "8 Pd (6 at 3.07 to 3.36 and 2 at 3.80 Å), 4 Ge (1 at 3.21, 2 at 3.37 and 1 at 3.68 Å) and 1 Sr at 3.65 Å", "Pd1": "3 Ge (2 at 2.48 and 1 at 2.54 Å), 2 Pd at 2.90 Å and 6 Sr at 3.07 to 3.80 Å", "Pd2": "1 Ge at 2.48 Å, 2 Pd at 2.76 Å and 6 Sr at 3.12 to 3.52 Å", "Ge": "4 Pd (3 at 2.48 and 1 at 2.54 Å) and 5 Sr (1 at 3.21, 2 at 3.37 and 2 at 3.45 Å) [1 more Sr at 3.68 Å]"}, "lowest_mixture_of_other_formulas": [{"formula": "SrPdGe", "space_group": "P2_1/c", "share_of_atoms": 0.667, "formation_energy_eV_per_atom": -0.797, "structure_is_from": "Alexandria"}, {"formula": "SrPd2", "space_group": "Fd-3m", "share_of_atoms": 0.333, "formation_energy_eV_per_atom": -0.661, "structure_is_from": "the Materials Project"}], "energy_above_that_mixture_meV_per_atom": 41}, "notes_on_the_results": {"notes": ["The relaxed crystal is itself among the listed phases, one from Alexandria.", "No lower state came from starting with parallel or opposed spins."]}, "run_times": {"relaxation_and_ground_state": ["The learned potential PET-MAD, first guess at the structure, which DFT may not use (9 atoms): 16 s on 4 vCPUs (AMD EPYC).", "r²SCAN single point, 3 runs (9 atoms): from 13 s (192 k-points, light settings) to 16 s (48 k-points, spin-polarised) on 4 vCPUs (AMD EPYC), summing to 43 s.", "r²SCAN single point, 9 runs: from 9 s (9 atoms, 180 k-points, spin-polarised, light settings) to 18 s (18 atoms, 90 k-points, spin-polarised, light settings) on 16 vCPUs (AMD EPYC), summing to 2.0 min.", "r²SCAN relaxation (9 atoms, 240 k-points, 4 steps): 14 s on 16 vCPUs (AMD EPYC).", "r²SCAN single point with band energies (9 atoms, 240 k-points, bands at 282 k-points): 25 s on 16 vCPUs (AMD EPYC).", "Together these used 46 vCPU-minutes."]}}